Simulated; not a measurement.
{"property": "hyperfine couplings of a paramagnetic defect, as ESR and ENDOR would see them", "host": "zinc-blende GaAs", "formula": "GaAs", "defect": "O on a site of As next to Te on a site of As", "symbol": "O_As–Te_As", "charge": 1, "spin_S": "1/2", "method": "Every coupling is calculated by DFT, and not measured, in the plane-wave PAW program VASP 6.6.1 (a patched build), with the tensors as in Szász, Hornos, Marsman and Gali (Phys. Rev. B 88, 075202). Each is under its method's name: the screened hybrid HSE06; DD-PBE0, an unscreened hybrid with a share of 1/ε∞ = 0.086 of exact exchange (with ε∞ from r²SCAN in our DFT code); the meta-GGA r²SCAN; or the GGA PBEsol. With less exact exchange a trapped carrier tends to spread further. The cell has 216 sites, on r²SCAN's lattice from our DFT code, with one mean-value k-point, a cutoff of 400 eV and the PAW files As_GW, Ga_GW, O and Te_GW. The starting structure and the spin came from an earlier search over sites, shapes and spins, in r²SCAN and HSE06 in our DFT code. HSE06 relaxed it at that spin, aiming at forces under 0.05 eV/Å. Each method was then made self-consistent at that one structure and spin, from HSE06's orbitals. To show the one k-point's error, which is probably smaller in the hybrids, PBEsol was also run on a 2×2×2 Monkhorst–Pack mesh. The contact term includes VASP's perturbative term for the core's polarisation at O, which VASP finds with a GGA's potential in every method. It leaves out the frozen core's polarisation at As, Ga and Te. No quadrupole coupling is given for Ga, as the field gradient there depends too much on the PAW file or on spin–orbit coupling. The calculation is scalar-relativistic, with no spin–orbit coupling, and so has no g shift and no orbital term. It has no vibrations either. Nuclear spins, moments and abundances are from EasySpin's table, after Stone (IAEA INDC(NDS)-0658 and 0650).", "lab_check": "For nuclei other than transition-metal guests' own, the method passed its check against 73 measured couplings of 45 centres: HSE06's median error in a coupling's size was 7%, with 65 within 30%. DD-PBE0's was 7%, r²SCAN's 10% and PBEsol's 19%. HSE06's median error in 16 measured quadrupole couplings' sizes was 8%, and 58 of 71 centres had the point group of their source's model. Signs weren't checked, and many of the measured values were read from abstracts or from others' tables. Another 8 measured centres have no finished calculation.", "known_error": "In tests in HSE06 on a few centres, the largest coupling of the atom with the most spin changed by up to 7% in a cell twice as large (5 centres, in SiC, AlN, Si₃N₄ and HfO₂), by up to 3% with a higher cutoff and finer grids (9 centres), and by under 1% when relaxed further (10). In the first two of those tests, weaker couplings changed by up to 11% and 6%. All of those were at the Γ point. For five more centres in smaller cells of InGaZnO₄, In₂O₃ and ZnO, three of them at a mean-value point, the higher cutoff and finer grids changed none by over 4%. In narrower gaps the spin reaches further, and the errors are larger: for Se⁺ in Si, in PBEsol, 512 sites on a mesh changed the nearest Si's coupling by about 20%, and a weaker one by over a factor of two. Each PAW file was tested on a few small radicals or free ions, against all-electron X2C in PySCF in the same functional, with the coupling's operator by our own code. Each isotope below has VASP's error in a for the worst test with s-like spin, and for the worst with pure p or d spin, whose a comes from polarisation alone, where there was such a test. Those errors are percentages of the all-electron HSE06 value, and a positive one lies on the side away from zero. With p or d spin, much of r²SCAN's and PBEsol's difference from HSE06 in a is this error in the core's treatment, so b and the atoms' spins compare the functionals more fairly. The field gradients weren't tested in that way. Quadrupole couplings of B, Zn, Ga, Ge and In may be somewhat off. Searching 61 defects again, with three times the random moves, found a lower state at 7 of their 183 stable charges (4%).", "definitions": "Couplings are for H = S·A·I, with the state's whole spin S, and include the sign of the isotope's magnetic moment. The isotropic part a is the contact term. The axial part b is half of the dipolar principal value of largest size, so an axial tensor has a + 2b along its axis and a − b across it. At g = 2, 28.0 MHz splits a line by 1 mT. Vzz is the electric field gradient's principal value of largest size, and η is |Vxx − Vyy|/|Vzz|. In the methods other than HSE06, b and Vzz are from the principal values whose axes lie nearest to HSE06's. An atom's spin is the net spin, in electrons, of all the space that is nearer to it than to any other atom, so a vacancy's is shared among its neighbours. The parts by angular momentum are those within its PAW sphere, which misses much of a diffuse orbital and can take in some of a neighbour's. Places are in Å from the defect's middle. They and the axes are in the Cartesian frame of the primitive cell below. A small v is a vacancy.", "notes": ["In the search this charge was never the lowest, at any Fermi level in the gap, so it would be seen only out of equilibrium, as after light or irradiation."], "structure_in_HSE06": {"in_words": "One O lies 0.61 Å from a 4-fold site of As, with 3 Ga at 1.97 to 2.02 Å. One Te lies on a 4-fold site of As, with 4 Ga at 2.67 to 2.74 Å. Those two atoms are 4.00 Å apart.", "atoms_as_element_x_y_z_spin": ["O 1.57 -1.23 0.17 0.09", "Te -1.57 1.23 -0.17 0.01", "Ga 0.17 -0.35 1.24 0.03", "Ga 2.53 -2.71 1.14 0.02", "Ga 2.50 -0.23 -1.32 0.03", "Ga -0.13 2.85 -1.72 0.00", "Ga -3.20 -0.23 -1.74 0.00", "Ga -3.17 2.83 1.34 0.00", "Ga -0.24 -2.92 -1.59 0.38"]}, "spin_on_all_atoms_by_element": {"HSE06": {"As": 0.3, "Ga": 0.6, "O": 0.09, "Te": 0.01}, "DD-PBE0": {"As": 0.33, "Ga": 0.58, "O": 0.08, "Te": 0.01}, "r²SCAN": {"As": 0.31, "Ga": 0.59, "O": 0.09, "Te": 0.01}, "PBEsol": {"As": 0.34, "Ga": 0.56, "O": 0.08, "Te": 0.01}, "PBEsol on the mesh": {"As": 0.34, "Ga": 0.56, "O": 0.09, "Te": 0.01}}, "isotopes": {"¹⁷O": {"I": "5/2", "γ/2π_MHz/T": -5.774, "Q_barn": -0.0256, "natural_abundance_percent": 0.038, "tests_on_radicals": {"with s-like spin": {"all_electron_a_in_HSE06_MHz": -275, "VASP's_error_percent": {"HSE06": 3, "r²SCAN": 15, "PBEsol": 6}}, "with pure p spin": {"all_electron_a_in_HSE06_MHz": -58.8, "VASP's_error_percent": {"HSE06": 5, "r²SCAN": 69, "PBEsol": 19}}, "VASP's_error_in_b_in_HSE06_percent": 2}}, "¹²⁵Te": {"I": "1/2", "γ/2π_MHz/T": -13.545, "natural_abundance_percent": 7.07, "tests_on_radicals": {"with s-like spin": {"all_electron_a_in_HSE06_MHz": -3150, "VASP's_error_percent": {"HSE06": -4, "r²SCAN": -17, "PBEsol": 0}}, "with pure p spin": {"all_electron_a_in_HSE06_MHz": 307, "VASP's_error_percent": {"HSE06": 92, "r²SCAN": 212, "PBEsol": 50}}, "VASP's_error_in_b_in_HSE06_percent": 3}}, "⁶⁹Ga": {"I": "3/2", "γ/2π_MHz/T": 10.248, "Q_barn": 0.171, "natural_abundance_percent": 60.108, "tests_on_radicals": {"with s-like spin": {"all_electron_a_in_HSE06_MHz": 1783, "VASP's_error_percent": {"HSE06": 1, "r²SCAN": -4, "PBEsol": 1}}, "with pure p spin": {"all_electron_a_in_HSE06_MHz": -310, "VASP's_error_percent": {"HSE06": 6, "r²SCAN": 39, "PBEsol": 2}}, "VASP's_error_in_b_in_HSE06_percent": 3}}, "⁷⁵As": {"I": "3/2", "γ/2π_MHz/T": 7.315, "Q_barn": 0.314, "natural_abundance_percent": 100.0, "tests_on_radicals": {"with s-like spin": {"all_electron_a_in_HSE06_MHz": 1127, "VASP's_error_percent": {"HSE06": 2, "r²SCAN": -3, "PBEsol": 3}}, "with pure p spin": {"all_electron_a_in_HSE06_MHz": -25.0, "VASP's_error_percent": {"HSE06": 43, "r²SCAN": 218, "PBEsol": -30}}, "VASP's_error_in_b_in_HSE06_percent": 1}}}, "about_the_shells": "No symmetry was imposed on the runs. The approximate point group has those of the crystal's operations that keep the nearby atoms within 0.07 Å (0.2 Å in a flexible network, if its bonds match), and the main spins and their couplings within 15%, in HSE06 or on a mesh if one was run. Spins and tensors are averaged over it, since the supercell and its k-point often have less symmetry than the defect. Where they split like nuclei by more than that, the group found is too low. A shell is the nuclei of one element that lie about as far from the defect's middle and whose principal values match within about 5% of the largest, by symmetry or by chance. Its values are their mean, and its place, neighbours and axis are those of one of them. Only the defect's own atoms, those with the most spin and the most strongly coupled are given, and none that lies nearly as close to the defect's image in the next cell. The values are for one frozen structure, whose spin can be gathered on fewer atoms than ESR finds. A real centre that hops or tunnels between like distortions shows their average, and one on another of the host's sites may differ.", "approximate_point_group": "C1", "shells": [{"nucleus": "¹⁷O", "count": 1, "role": "the defect's own", "place_Å": "1.57 -1.23 0.17", "from_the_nearest_atom_with_the_most_spin_Å": 3.04, "neighbours": "3 Ga at 1.97 to 2.02 Å", "spin_on_each_atom": {"HSE06": 0.085, "DD-PBE0": 0.084, "r²SCAN": 0.085, "PBEsol": 0.083, "PBEsol on the mesh": 0.085}, "spin_in_its_sphere_in_HSE06": {"s": 0.016, "p": 0.024}, "isotropic_a_MHz": {"HSE06": -147, "DD-PBE0": -153, "r²SCAN": -144, "PBEsol": -156, "PBEsol on the mesh": -157}, "core's_part_of_a_in_HSE06_MHz": 1.12, "axial_b_MHz": {"HSE06": -5.8, "DD-PBE0": -5.41, "r²SCAN": -6.18, "PBEsol": -4.83, "PBEsol on the mesh": -5.03}, "principal_values_in_HSE06_MHz": [-158, -141, -141], "axis_of_b_in_HSE06": "0.74 0.37 0.57", "quadrupole_coupling_eQVzz/h_MHz": {"HSE06": 7.09, "DD-PBE0": 6.67, "r²SCAN": 6.82, "PBEsol": 6.3, "PBEsol on the mesh": 6.29}, "η_in_HSE06": 0.07}, {"nucleus": "¹²⁵Te", "count": 1, "role": "the defect's own", "place_Å": "-1.57 1.23 -0.17", "from_the_nearest_atom_with_the_most_spin_Å": 4.58, "neighbours": "4 Ga at 2.67 to 2.74 Å", "spin_on_each_atom": {"HSE06": 0.009, "DD-PBE0": 0.011, "r²SCAN": 0.009, "PBEsol": 0.012, "PBEsol on the mesh": 0.011}, "spin_in_its_sphere_in_HSE06": {"p": 0.004, "d": 0.001}, "isotropic_a_MHz": {"PBEsol": 1.99, "PBEsol on the mesh": -10.5}, "axial_b_MHz": {"HSE06": -8.6, "DD-PBE0": -10.0, "r²SCAN": -8.93, "PBEsol": -10.9, "PBEsol on the mesh": -8.75}, "principal_values_in_HSE06_MHz": [-20.6, 6.3, 4.11], "axis_of_b_in_HSE06": "0.68 -0.50 0.54"}, {"nucleus": "⁶⁹Ga", "count": 1, "role": "the one with the most spin in HSE06", "place_Å": "-0.24 -2.92 -1.59", "neighbours": "3 As at 2.46 Å", "spin_on_each_atom": {"HSE06": 0.383, "DD-PBE0": 0.328, "r²SCAN": 0.37, "PBEsol": 0.283, "PBEsol on the mesh": 0.288}, "spin_in_its_sphere_in_HSE06": {"s": 0.106, "p": 0.185, "d": -0.002}, "isotropic_a_MHz": {"HSE06": 1653, "DD-PBE0": 1370, "r²SCAN": 1601, "PBEsol": 1127, "PBEsol on the mesh": 1136}, "axial_b_MHz": {"HSE06": 74.7, "DD-PBE0": 65.2, "r²SCAN": 75.1, "PBEsol": 56.1, "PBEsol on the mesh": 57.0}, "principal_values_in_HSE06_MHz": [1803, 1579, 1578], "axis_of_b_in_HSE06": "0.57 0.59 0.57"}, {"nucleus": "⁶⁹Ga", "count": 1, "place_Å": "-3.10 -5.78 -1.63", "from_the_nearest_atom_with_the_most_spin_Å": 4.05, "neighbours": "4 As at 2.45 Å", "spin_on_each_atom": {"HSE06": 0.025, "DD-PBE0": 0.023, "r²SCAN": 0.024, "PBEsol": 0.022, "PBEsol on the mesh": 0.021}, "spin_in_its_sphere_in_HSE06": {"s": 0.008, "p": 0.011, "d": 0.003}, "isotropic_a_MHz": {"DD-PBE0": 119, "PBEsol": 113, "PBEsol on the mesh": 97.6}, "axial_b_MHz": {"HSE06": 5.62, "DD-PBE0": 5.11, "r²SCAN": 5.94, "PBEsol": 4.49, "PBEsol on the mesh": 4.44}, "principal_values_in_HSE06_MHz": [133, 117, 115], "axis_of_b_in_HSE06": "0.48 0.40 0.78"}, {"nucleus": "⁶⁹Ga", "count": 1, "place_Å": "-0.26 -5.78 -4.45", "from_the_nearest_atom_with_the_most_spin_Å": 4.05, "neighbours": "4 As at 2.45 Å", "spin_on_each_atom": {"HSE06": 0.024, "DD-PBE0": 0.023, "r²SCAN": 0.024, "PBEsol": 0.022, "PBEsol on the mesh": 0.021}, "spin_in_its_sphere_in_HSE06": {"s": 0.008, "p": 0.011, "d": 0.003}, "isotropic_a_MHz": {"HSE06": 121, "DD-PBE0": 118, "r²SCAN": 121, "PBEsol": 112, "PBEsol on the mesh": 95.6}, "axial_b_MHz": {"HSE06": 5.46, "DD-PBE0": 4.96, "r²SCAN": 5.78, "PBEsol": 4.37, "PBEsol on the mesh": 4.32}, "principal_values_in_HSE06_MHz": [131, 116, 114], "axis_of_b_in_HSE06": "0.78 0.40 0.47"}, {"nucleus": "⁶⁹Ga", "count": 1, "place_Å": "0.17 -0.35 1.24", "from_the_nearest_atom_with_the_most_spin_Å": 3.84, "neighbours": "1 O at 1.97 Å, 2 As at 2.44 to 2.48 Å and 1 Te at 2.74 Å", "spin_on_each_atom": {"HSE06": 0.033, "DD-PBE0": 0.037, "r²SCAN": 0.03, "PBEsol": 0.041, "PBEsol on the mesh": 0.038}, "spin_in_its_sphere_in_HSE06": {"s": 0.008, "p": 0.009, "d": 0.001}, "isotropic_a_MHz": {"PBEsol": 217, "PBEsol on the mesh": 164}, "axial_b_MHz": {"HSE06": 3.67, "DD-PBE0": 4.09, "r²SCAN": 3.37, "PBEsol": 4.24, "PBEsol on the mesh": 4.64}, "principal_values_in_HSE06_MHz": [129, 119, 118], "axis_of_b_in_HSE06": "-0.48 0.60 0.64"}, {"nucleus": "⁷⁵As", "count": 1, "place_Å": "-1.67 -4.37 -0.22", "from_the_nearest_atom_with_the_most_spin_Å": 2.46, "neighbours": "4 Ga at 2.44 to 2.46 Å", "spin_on_each_atom": {"HSE06": 0.052, "DD-PBE0": 0.048, "r²SCAN": 0.05, "PBEsol": 0.043, "PBEsol on the mesh": 0.045}, "spin_in_its_sphere_in_HSE06": {"s": 0.004, "p": 0.019, "d": 0.002}, "isotropic_a_MHz": {"HSE06": 84.3, "DD-PBE0": 70.1, "r²SCAN": 87.4, "PBEsol": 59.0, "PBEsol on the mesh": 49.2}, "axial_b_MHz": {"HSE06": 14.8, "DD-PBE0": 13.6, "r²SCAN": 14.9, "PBEsol": 11.9, "PBEsol on the mesh": 12.9}, "principal_values_in_HSE06_MHz": [114, 71.7, 67.4], "axis_of_b_in_HSE06": "0.60 0.66 -0.46", "quadrupole_coupling_eQVzz/h_MHz": {"HSE06": 16.9, "DD-PBE0": 20.6, "r²SCAN": 18.0, "PBEsol": 23.3, "PBEsol on the mesh": 23.8}, "η_in_HSE06": 0.73}, {"nucleus": "⁷⁵As", "count": 1, "place_Å": "-1.67 -1.56 -3.07", "from_the_nearest_atom_with_the_most_spin_Å": 2.46, "neighbours": "4 Ga at 2.42 to 2.46 Å", "spin_on_each_atom": {"HSE06": 0.055, "DD-PBE0": 0.051, "r²SCAN": 0.053, "PBEsol": 0.047, "PBEsol on the mesh": 0.046}, "spin_in_its_sphere_in_HSE06": {"s": 0.004, "p": 0.021, "d": 0.002}, "isotropic_a_MHz": {"HSE06": 79.0, "DD-PBE0": 57.7, "r²SCAN": 80.4, "PBEsol": 40.4, "PBEsol on the mesh": 54.2}, "axial_b_MHz": {"HSE06": 16.0, "DD-PBE0": 15.3, "r²SCAN": 16.4, "PBEsol": 14.0, "PBEsol on the mesh": 13.0}, "principal_values_in_HSE06_MHz": [111, 65.0, 61.1], "axis_of_b_in_HSE06": "0.63 -0.43 0.64", "quadrupole_coupling_eQVzz/h_MHz": {"HSE06": -17.4, "DD-PBE0": -18.9, "r²SCAN": -17.7, "PBEsol": -19.8, "PBEsol on the mesh": -19.6}, "η_in_HSE06": 0.44}], "agreement_between_methods": {"about": "Each is against HSE06. The overlap is 1 − Σ|s − s′|/Σ(|s| + |s′|) over all atoms, and is 1 where their spins are the same. The counts and the mean are over the shells above that have a principal value of 5 MHz or more in HSE06, and the mean is of the changes' sizes, in the principal value whose axis lies nearest to that of HSE06's largest.", "DD-PBE0": {"overlap_of_the_atoms'_spins": 0.93, "shells_with_the_same_sign_of_a": "8 of 8", "same_strongest_shell": true, "mean_change_in_the_largest_principal_value_percent": 14}, "r²SCAN": {"overlap_of_the_atoms'_spins": 0.97, "shells_with_the_same_sign_of_a": "8 of 8", "same_strongest_shell": true, "mean_change_in_the_largest_principal_value_percent": 5}, "PBEsol": {"overlap_of_the_atoms'_spins": 0.86, "shells_with_the_same_sign_of_a": "7 of 8", "same_strongest_shell": true, "mean_change_in_the_largest_principal_value_percent": 25}}, "host_crystal": {"space_group": "F-43m", "primitive_cell_Å": ["2.8340 -2.8341 0.0000", "-2.8340 0.0000 -2.8340", "2.8340 2.8341 0.0000"], "supercell_matrix": [[3, 6, 3], [3, 0, 3], [3, 0, -3]], "nearest_image_Å": 17}, "run_times": ["a rough start in PBEsol or PBEsol+U, an HSE06 relaxation, and the couplings in HSE06 and then in the three other methods, and in PBEsol on a mesh, in VASP (216 atoms): 9,794 s on 32 vCPUs (Intel Xeon)."]}